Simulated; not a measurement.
{"formula": "CaP3", "space_group": "P-1", "property": "Seebeck coefficient against doping and temperature", "of": {"carriers": "electrons"}, "method": {"name": "Boltzmann equation at a constant relaxation time, on HSE06's bands with spin–orbit coupling, as our own script fitted them to its levels and r²SCAN's", "program": "The DFT code and BoltzTraP2 26.3.1", "known_error": "In our tests on five undoped semimetals at 300 K, it had the wrong sign in two, and missed the measured coefficients by 8 to 79 μV/K, while it gave another, Fe₂VAl, a false gap of about 1 eV. In later tests with the DFT code on ScAs and WSi₂, whose bands overlap by over 1 eV, it had the right signs, and missed their small coefficients by up to 7 μV/K. In our tests on 16 doped crystals with gaps under 1 eV in r²SCAN, it missed 66 measured coefficients by 20 μV/K in the median, and nine in ten by under 70."}, "notes": ["BoltzTraP2 interpolated the bands from 606 k-points that symmetry leaves distinct, and misses further points near the edges by about 1 meV.", "The undoped values hang on the gap, and the coefficient above all on the assumption that electrons and holes have the same relaxation time. At 300 K they hold only for a perfect crystal, since a real one's defects can outnumber so few carriers.", "Each mass is that of one parabolic band with as many electrons and the same conductivity or Seebeck coefficient. Those are of the electrons alone, and count the undoped crystal's own among them.", "The values without an axis are for grains of all orientations side by side. In so low a symmetry the axes are the conductivity's principal ones, which are found anew at each doping and temperature.", "While one sign of carrier conducts, the coefficient depends on how the relaxation time changes with energy, and not on its length. The second set of values has scattering in proportion to the density of states, which in doped crystals missed measurements by more, nearly always falling short, and sometimes had the wrong sign.", "Doping only moves the Fermi level in the static crystal's bands, which is crude at 10²¹ per cm³. Phonon drag and polarons are left out, and whether the crystal can be so doped or so heated isn't calculated."], "caution": "Some of these results are doubtful; see the notes after them.", "values": {"net_doping_per_cm3": [1e+18, 1e+19, 1e+20, 1e+21], "seebeck_coefficient_microvolt_per_K": {"300 K": [-279, -117, -34, null], "600 K": [-252, -193, -69, null], "900 K": [-102, -204, -104, null]}, "seebeck_coefficient_with_scattering_by_density_of_states_microvolt_per_K": {"300 K": [-216, -73, -12, null], "600 K": [-274, -136, -27, null], "900 K": [-212, -169, -44, null]}, "seebeck_coefficient_by_axis_microvolt_per_K": {"best conducting": {"300 K": [-286, -123, -36, null], "600 K": [-301, -201, -73, null], "900 K": [1, -236, -109, null]}, "second": {"300 K": [-272, -117, -34, null], "600 K": [-167, -194, -68, null], "900 K": [-138, -207, -102, null]}, "third": {"300 K": [-277, -108, -30, null], "600 K": [-284, -176, -60, null], "900 K": [-219, -142, -94, null]}}, "conductivity_over_relaxation_time_1e18_per_ohm_m_s": {"300 K": [0.14, 1.3, 10, null], "600 K": [0.19, 1.2, 9.9, null], "900 K": [0.68, 1.3, 9.7, null]}, "conductivity_over_relaxation_time_by_axis_1e18_per_ohm_m_s": {"best conducting": {"300 K": [0.17, 1.7, 15, null], "600 K": [0.23, 1.6, 14, null], "900 K": [0.82, 1.8, 14, null]}, "second": {"300 K": [0.14, 1.2, 9.6, null], "600 K": [0.18, 1.2, 9.4, null], "900 K": [0.7, 1.2, 9.1, null]}, "third": {"300 K": [0.12, 1.0, 6.2, null], "600 K": [0.15, 0.91, 6.0, null], "900 K": [0.5, 1.0, 5.8, null]}}, "undoped_seebeck_coefficient_microvolt_per_K": {"300 K": -146, "600 K": -90, "900 K": -68}, "undoped_seebeck_coefficient_with_scattering_by_density_of_states_microvolt_per_K": {"300 K": -496, "600 K": -286, "900 K": -213}, "undoped_seebeck_coefficient_by_axis_microvolt_per_K": {"best conducting": {"300 K": 158, "600 K": 123, "900 K": 106}, "second": {"300 K": -374, "600 K": -231, "900 K": -180}, "third": {"300 K": -528, "600 K": -303, "900 K": -219}}, "undoped_conductivity_over_relaxation_time_1e18_per_ohm_m_s": {"300 K": 0.0018, "600 K": 0.12, "900 K": 0.64}, "undoped_conductivity_over_relaxation_time_by_axis_1e18_per_ohm_m_s": {"best conducting": {"300 K": 0.0027, "600 K": 0.16, "900 K": 0.82}, "second": {"300 K": 0.0017, "600 K": 0.12, "900 K": 0.65}, "third": {"300 K": 0.0011, "600 K": 0.084, "900 K": 0.46}}, "undoped_carriers_of_each_sign_per_cm3": {"300 K": 8200000000000000.0, "600 K": 6.4e+17, "900 K": 3.8e+18}, "fermi_level_above_the_conduction_band_bottom_eV": {"300 K": [-0.01, 0.08, 0.33, null], "600 K": [-0.08, 0.05, 0.32, null], "900 K": [-0.08, 0.01, 0.3, null]}, "conductivity_mass_in_electron_masses": {"300 K": [0.2, 0.22, 0.28, null], "600 K": [0.22, 0.23, 0.28, null], "900 K": [0.24, 0.25, 0.29, null]}, "seebeck_mass_in_electron_masses": {"300 K": [0.19, 0.2, 0.24, null], "600 K": [0.2, 0.21, 0.25, null], "900 K": [0.22, 0.23, 0.27, null]}, "highest_power_factor_over_relaxation_time_1e10_W_per_m_K2_s": {"300 K": 1.8, "600 K": 5.2, "900 K": 13}, "doping_at_that_power_factor_per_cm3": {"300 K": 1e+19, "600 K": 2e+20, "900 K": 3e+20}, "seebeck_coefficient_at_that_power_factor_microvolt_per_K": {"300 K": -119, "600 K": -51, "900 K": -78}, "with_a_coefficient_of_at_least_100_microvolt_per_K": {"highest_power_factor_over_relaxation_time_1e10_W_per_m_K2_s": {"600 K": 5.1, "900 K": 10}, "doping_at_that_power_factor_per_cm3": {"600 K": 3e+19, "900 K": 1e+20}, "seebeck_coefficient_at_that_power_factor_microvolt_per_K": {"600 K": -126, "900 K": -100}}, "gap_of_these_bands_eV": 0.33}, "structure": {"cell": {"a": 5.592, "b": 5.658, "c": 5.682, "alpha": 69.72, "beta": 79.83, "gamma": 75.07}, "sites": [["Ca", "2i", 0.1775, 0.1404, 0.1447], ["P", "2i", 0.0993, 0.2999, 0.5967], ["P", "2i", 0.3729, 0.675, 0.8933], ["P", "2i", 0.4936, 0.3036, 0.4994]], "relaxed_in": "r²SCAN", "starting_structure": "a calculated one from the Materials Project"}, "ground_state": {"method": "r²SCAN", "program": "dft", "energy_above_hull_meV_per_atom": 0, "magnetic_order": "none"}, "notes_on_the_results": {"notes": ["The bands are r²SCAN's, corrected by a fit to HSE06's own levels at 93 k-points. Near the edges the fit misses a point that is left out of it by about 8 meV, on average.", "The bands have a gap of 0.33 eV, against a gap of 0.02 eV in r²SCAN with spin–orbit coupling.", "Within 0.3 eV of their bottom, the conduction bands have minima at the zone-boundary point k = (0, 0.5, 0) (one valley). Here k is in the reciprocal axes of the conventional cell. Valleys with a barrier of under 15 meV between them count as one.", "If the real crystal has a gap, even HSE06 may leave it too narrow or closed, since the structure was relaxed without one, which can move the bonds that set it.", "The undoped crystal's own electrons and holes change the coefficient by 10 μV/K or more up to 10¹⁸ per cm³ at 600 K and up to 10¹⁹ at 900 K, and the second set's often at heavier doping and lower temperature too. Those values hang on the gap, and on giving electrons and holes the same relaxation time.", "A null Seebeck coefficient at one doping is where the Fermi level would lie over 0.5 eV beyond the gap, which wasn't calculated.", "The highest power factor is sought among the dopings of 10¹⁷ to 10²¹ per cm³ that give the coefficient the carriers' own sign, and leave the Fermi level within 0.5 eV of the gap. At 600 and 900 K it is still rising at one of those limits. At 600 and 900 K its coefficient is under 100 μV/K in size, so the carriers' own conduction of heat would leave a poor thermoelectric.", "The remaining notes are on the crystal's structure and ground state.", "The ground state's bands, in r²SCAN, touch or overlap only slightly, and that functional can close a real gap."]}, "run_times": {"this_property": ["r²SCAN+SOC single point with band energies, 8 runs (8 atoms, 120 k-points): from 9 s (bands at 4 k-points) to 24 s (bands at 131 k-points) on 16 vCPUs (AMD EPYC), summing to 2.3 min.", "Gaussian-process model of a hybrid's correction to the bands, 4 runs: 1 to 2 s each on 4 vCPUs, summing to 5 s.", "HSE06+SOC single point with band energies, 3 runs (8 atoms, 48 k-points, light settings): from 75 s (bands at 27 k-points) to 77 s (bands at 20 k-points) on 16 vCPUs (AMD EPYC), summing to 3.8 min.", "BoltzTraP2, band interpolation and Boltzmann transport (8 atoms, 3 bands, 606 irreducible k-points): 7 s on 4 vCPUs (Intel Xeon).", "BoltzTraP2, band interpolation and search for valleys (8 atoms, 3 bands, 606 irreducible k-points): 6 s on 4 vCPUs (Intel Xeon).", "Together these used 98 vCPU-minutes."]}}